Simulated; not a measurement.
{"formula": "Rb2Cu3MgF12", "space_group": "R-3m", "property": "relaxed structure and formation energy", "method": {"name": "r²SCAN", "program": "dft", "known_error": "On oxides and halides in our tests, it missed measured formation enthalpies by 0.07 eV per atom and volumes by 1% on average. Its competing phases and elements may have used any of our builds. Put on one zero, their energies agreed within 0.13 meV per atom in nine of ten, but about one magnetic run in fifty ended in another state."}, "notes": ["A learned potential took the relaxation's first steps, and DFT finished it. No distortion of lower symmetry was looked for, except any that an order of spins or orbitals brings, so the crystal may be unstable against one.", "The hull is built from a list of measured and predicted phases of these elements, in the same method. Most of those were relaxed by a learned potential and then loosely by DFT, which in a few left the potential's cell as it was.", "In our tests the cohesive energies of 22 transition metals missed by 0.4 eV per atom on average, and a compound carries its elements' errors in proportion.", "The states at the Fermi level are averaged over about 0.1 eV.", "A label such as F1 counts that element's sites, in the structure's order.", "The formation energy is relative to bcc Rb, fcc Cu, hcp Mg and F₂ molecules.", "Our list of phases has no other structure of this formula, so none was compared.", "Without a U, r²SCAN can turn an insulating oxide or halide with moments into a metal.", "r²SCAN can give a metal moments that are too large, or that the real one lacks, and can choose the wrong order."], "caution": "Some of these results are doubtful; see the notes after them.", "values": {"formation_energy_eV_per_atom": -2.439, "energy_above_hull_meV_per_atom": 0, "cohesive_energy_eV_per_atom": 3.85, "band_gap_eV": 0.0, "states_at_fermi_level_per_eV_per_atom": 0.25, "unenhanced_sommerfeld_coefficient_mJ_per_K2_per_mol_of_atoms": 0.58, "density_g_per_cm3": 3.94, "volume_Å3_per_atom": 14.36, "magnetic_order": "ferrimagnetic", "kind_of_order_is_decided_in_this_method": false, "net_moment_μB_per_formula_unit": 1.55, "dimensions_of_bonding": 3, "is_polar": false, "nearest_neighbours_Å": {"Cu–F": 1.87, "Mg–F": 1.97, "Rb–F": 3.03}, "neighbours": {"Rb": "6 F (3 at 3.03 and 3 at 3.13 Å) [RbF₆ octahedron; 12 more F at 3.56 to 3.65 Å]", "Cu": "6 F (2 at 1.87 and 4 at 1.93 Å) [CuF₆ octahedron, angles 87 to 93°]", "Mg": "6 F at 1.97 Å [MgF₆ octahedron, angles 86 to 94°]", "F1": "2 Cu at 1.93 Å (138° apart) and 1 Rb at 3.13 Å", "F2": "1 Cu at 1.87 Å, 1 Mg at 1.97 Å and 1 Rb at 3.03 Å"}, "shortest_distances_of_other_pairs_Å": {"Cu–Mg": 3.55, "Cu–Cu": 3.6}, "lowest_mixture_of_other_formulas": [{"formula": "RbCu2F6", "space_group": "Fd-3m", "share_of_atoms": 0.5, "formation_energy_eV_per_atom": -2.114, "structure_is_from": "Alexandria"}, {"formula": "RbCuF4", "space_group": "P-62m", "share_of_atoms": 0.333, "formation_energy_eV_per_atom": -2.205, "structure_is_from": "our own calculations"}, {"formula": "MgF2", "space_group": "P4_2/mnm", "share_of_atoms": 0.167, "formation_energy_eV_per_atom": -3.835, "structure_is_from": "the Materials Project"}], "energy_above_that_mixture_meV_per_atom": -8}, "structure": {"cell": {"a": 7.206, "c": 17.245}, "sites": [["Rb", "6c", 0, 0, 0.3721], ["Cu", "9d", 0.5, 0, 0.5], ["Mg", "3a", 0, 0, 0], ["F", "18h", 0.1297, 0.8703, 0.1885], ["F", "18h", 0.1336, 0.8664, 0.9391]], "relaxed_in": "r²SCAN", "before_relaxation": {"source": "a calculated one from the Alexandria database", "space_group": "R-3m", "cell": {"a": 7.308, "c": 17.549}, "sites": [["Rb", "6c", 0, 0, 0.3719], ["Cu", "9d", 0.5, 0, 0.5], ["Mg", "3a", 0, 0, 0], ["F", "18h", 0.1318, 0.8682, 0.1902], ["F", "18h", 0.1337, 0.8663, 0.9396]]}}, "notes_on_the_results": {"notes": ["Through its 6 F, Cu shares corners with 4 Cu (Cu–F–Cu 138°) and 2 Mg. Through its 6 F, Mg shares corners with 6 Cu. That count leaves out Rb.", "The relaxed crystal is itself among the listed phases, one from Alexandria.", "The magnetic order is undecided, since the lowest states are too close to rank with confidence.", "In its magnetic order, a distortion strains the crystal by up to 1.0% and shifts atoms by up to 0.02 Å, which is averaged out in the structure that is given. Before that averaging, 2/3 of Cu has 6 F (2 at 1.88, 2 at 1.90 and 2 at 1.95 Å) and 1/3 has 6 F (2 at 1.86 and 4 at 1.93 Å).", "Its Fermi level lies about 0.4 eV above a gap of about 0.7 eV, with 1 electron between them for every 18 atoms."]}, "run_times": {"relaxation_and_ground_state": ["The learned potential PET-MAD, first guess at the structure, which DFT may not use (18 atoms): 9 s on 4 vCPUs (AMD EPYC).", "r²SCAN single point, 4 runs (18 atoms): from 12 s (5×5×5 k-mesh, light settings) to 29 s (128 k-points, spin-polarised, light settings) on 4 vCPUs (Intel Xeon), summing to 79 s.", "r²SCAN single point, 11 runs (spin-polarised): from 9 s (18 atoms, 7×7×7 k-mesh) to 2.4 min (36 atoms, 242 k-points) on 16 vCPUs, summing to 7.2 min.", "r²SCAN relaxation, 3 runs (spin-polarised): from 21 s (18 atoms, 175 k-points, 5 steps) to 1.9 min (36 atoms, 108 k-points, 5 steps) on 16 vCPUs (Intel Xeon), summing to 3.7 min.", "r²SCAN single point with band energies, 3 runs (18 atoms, 484 k-points, spin-polarised): from 49 s (bands at 25 k-points) to 2.2 min (bands at 258 k-points) on 16 vCPUs (Intel Xeon), summing to 4.0 min.", "Together these used 4.1 vCPU-hours."]}}